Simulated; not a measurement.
{"formula": "Lu2Si2O7", "space_group": "P4_32_12", "property": "vacancy", "of": {"defect": "O vacancy", "site": ["O", "4a", 0.185, 0.185, 0], "charge": 0}, "method": {"name": "r²SCAN supercell, relaxed in a fixed cell", "program": "dft", "known_error": "In 25 pure metals the vacancy's energy was 0.3 eV from the measured one on average and up to 1.1 eV off, and O's in twelve oxides 0.8 eV and up to 1.9; no alloy or metallic compound was checked, and of magnetic compounds only two oxides, whose O vacancies were 0.3 and 0.9 eV too high."}, "notes": ["It is in a supercell of 88 atoms that repeats every 9.3 Å.", "In the compound the chemical potential of O is at most its element's, and wherever it is lower, the vacancy costs less by as much.", "Only the neutral defect was calculated, though in a crystal with a gap a charged one may cost less.", "An element's sites are numbered in the order in which the structure lists them.", "The remaining notes are on the crystal's structure and ground state.", "A real form can lie above another if it is made at high pressure or temperature. DFT can also misrank two forms, as r²SCAN puts rutile above anatase, and hcp Co above bcc.", "The gap in r²SCAN is typically 20 to 30% too narrow, by our tests."], "caution": "The crystal's structure or ground state is in some doubt; see the notes after the results.", "values": {"formation_energy_with_its_atom_put_in_its_element_eV": 6.11, "the_same_with_no_atom_moved_eV": 6.64, "element_as": "O₂ molecules", "change_of_net_moment_muB": 0.0}, "structure": {"cell": {"a": 6.556, "c": 11.953}, "sites": [["Lu", "8b", 0.1247, 0.3523, 0.3841], ["Si", "8b", 0.0987, 0.1528, 0.8721], ["O", "4a", 0.185, 0.185, 0], ["O", "8b", 0.0286, 0.0684, 0.6248], ["O", "8b", 0.0535, 0.6649, 0.3238], ["O", "8b", 0.1385, 0.3058, 0.2017]], "relaxed_in": "r²SCAN", "starting_structure": "a measured one from the Crystallography Open Database"}, "ground_state": {"method": "r²SCAN", "program": "dft", "energy_above_hull_meV_per_atom": 9, "magnetic_order": "none"}, "notes_on_the_results": {"notes": ["Of the sites that DFT relaxed, the cheapest is O1.", "Relaxing moves the nearest atoms: 2 Si by 0.21 Å inwards. The only distance that shortens by 0.4 Å or more, to under 3.6 Å, is Si–Si, from 3.10 to 2.64 Å.", "The crystal's gap in r²SCAN is 5.88 eV, and the vacancy leaves 2.0 electrons in it, about 0.9 eV above the valence band.", "A learned potential (PET-OMat) gave DFT its first guesses, and found no other low minimum by pushing the atoms around this vacancy. Also relaxed: O2, at the same energy (its largest move is Si's 0.25 Å and its highest filled level lies about 2.1 eV above the valence band); O4, 0.31 eV higher (its largest move is Si's 0.22 Å and its highest filled level lies about 1.9 eV above the valence band); O3, 0.45 eV higher (its largest move is Si's 0.22 Å and its highest filled level lies about 1.9 eV above the valence band).", "The remaining notes are on the crystal's structure and ground state.", "The crystal lies 9 meV per atom above another structure of this formula, a measured one (COD 8100597) in space group C2/m."]}, "run_times": {"this_property": ["The learned potential PET-OMat, relaxations of a supercell with a vacancy (87 atoms, 4 defect positions): 1.8 min on 16 vCPUs (AMD EPYC).", "r²SCAN relaxation in a fixed cell, 5 runs (8 k-points): from 17 s (87 atoms, 5 steps) to 35 s (88 atoms, 5 steps) on 16 vCPUs, summing to 2.4 min.", "r²SCAN single point, 14 runs (87 atoms): from 15 s (8 k-points) to 1.9 min (8 k-points, spin-polarised) on 16 vCPUs, summing to 11 min.", "r²SCAN single point, 2 runs (44 atoms): 47 s (16 k-points) and 89 s (54 k-points) on 4 vCPUs (Intel Xeon).", "Together these used 4.2 vCPU-hours.", "Its runs, timed or not, include those on the perfect crystal, but not any shared ones behind its element's energy."]}}